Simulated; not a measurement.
{"title": "H₂O replacing H on (*Ge)₃GeH, on Ge(111), with one H on each top Ge atom", "sort": "exchange of an end group", "process": "chemical etching, by neutral molecules or atoms in a vacuum, with no ions, light or solvent", "equation": "(*Ge)₃GeH + H₂O(g) → (*Ge)₃Ge(OH) + H₂(g)", "notation": "A star marks an atom that is bound to the rest of the solid, a dot a dangling bond, and (g) one molecule or atom in the gas.", "surface": "Ge(111), with one H on each top Ge atom.", "molecules": ["H₂O, water"], "series": [{"series": "A molecule breaks one of a surface atom's bonds (the proton's relay: none; the surface: Ge(111), with one H on each top Ge atom; the site: 1; the bond: to H; the atom's end groups: H; the atom's bonds to the solid: 3)", "what_changes": "the etchant", "here": "H₂O"}, {"series": "A molecule breaks one of a surface atom's bonds (the etchant: H₂O; the surface: Ge(111), with one H on each top Ge atom; the site: 1; the bond: to H; the atom's end groups: H; the atom's bonds to the solid: 3)", "what_changes": "the proton's relay", "here": "none"}, {"series": "A molecule breaks one of a surface atom's bonds (the etchant: H₂O; the proton's relay: none; the atom's end groups: H; the atom's bonds to the solid: 3; the kind of bond: an end group's)", "what_changes": "the surface and its site", "here": "Ge(111), with one H on each top Ge atom; site 1; (*Ge)₃GeH; bond to H"}], "method": {"slab": "The slab was cut from the bulk crystal, with 3 bilayers and an H-capped back. The lowest bilayer and its H are held. For this record DFT relaxed all but the 27 held atoms of the slab's 72 (Ge₅₄H₁₈), in a periodic cell of 12.00 by 12.00 Å at 120° (1.25 nm²) that is 25 Å high. The cell's sides and the held atoms' places were set beforehand, with our DFT code, another plane-wave PAW code.", "dft": "Plane-wave PAW DFT in VASP 6.6.1, with a cutoff of 500 eV, a 2×2 mesh of k-points shifted from Γ by 0.5 and 0.5 of a step, Gaussian smearing of 0.01 eV and a dipole correction. Each gas is one molecule in a box, at the same cutoff. The PAW datasets are VASP's Ge_GW, Ge_d, H_GW and O_GW_new, whose projectors are applied in real space on slabs. Of an element's two, the one with the d shell as valence is for its atoms in the bonds that the search named, those that leave, those bound to N, O or F before the step, and a gas's. Structures were converged on r²SCAN+rVV10's own forces, to 0.03 eV/Å unless a doubt says otherwise, by our optimiser, in which a learned potential only chooses the next point. Each energy is then a single point from a fresh start, with its total moment held at a whole number. Where a closed shell on a slab had orbitals that polarise easily, or a narrow gap, a start with opposed moments was tried too, and a triplet if that won, if the gap was narrow or, in r²SCAN+rVV10, if one atom had filled and empty levels close together. A molecule with a small gap was tried at other total moments. Other methods began from r²SCAN+rVV10's moments, and on a slab kept an open shell's total. The lowest state is given, and that search can miss a lower one. The values in HSE06-D3(BJ), rev-vdW-DF2 and RPBE are such single points on r²SCAN+rVV10's structures, and not those methods' own minima or saddles. RPBE has no dispersion term, so can put a state that dispersion binds, as it does a large adsorbed molecule, far too high. Short launches in RPBE start each run, seed its spins, and print the charges of r²SCAN+rVV10's orbitals, which they then hold still. Their energies and forces, of which VASP can warn, aren't used. HSE06's exact exchange is on VASP's coarser grid (PRECFOCK = Fast), which by an estimate puts about 1% of such cases off by 0.02 to 0.05 eV, or over 10% of a small value.", "search": "Paths were searched with the potential PET-MAD (PET-MAD-S 1.6, learned from r²SCAN without spin), with D3(BJ) added. From 1 choice of reacting atoms it relaxed 112 poses with the bonds half made, tried to climb from 16 of them to saddles, and drove the bonds from 10 other starts, and found 26 paths, repeats included. 3 of the lowest paths were then tried in DFT. The record gives one that runs downhill from the gas if there is one, and otherwise the lowest, preferring those without side reactions. Each saddle has a negative curvature in DFT, and was followed down on both sides. A lower path, or another reaction altogether, may exist. Any barrier between the gas and the path's start wasn't searched for in DFT. Beside those counts, a second search from 40 new starts, with another learned potential, offered DFT one further path. The lowest product was also sought by a second search, from new starts.", "clusters": "A value “on a cluster” is the slab's in HSE06-D3(BJ), plus the named method's less HSE06-D3(BJ)'s on H12Ge4O, which is cut from each structure around the reacting atoms, with H on its 9 cut bonds. A gas is its own cluster. Those runs are PySCF's, all-electron and scalar-relativistic (X2C), with density fitting and no counterpoise correction. The functionals are in x2c-TZVPPall with added diffuse functions, and the VV10 and rVV10 terms are evaluated on densities that were converged without them. CCSD(T) is on restricted Hartree–Fock orbitals in x2c-TZVPPall, with a frozen core, and without the empty natural orbitals that MP2 and HSE06 hardly fill. MP2 adds those orbitals and the step to x2c-QZVPPall with diffuse functions, without extrapolating. Whatever the cluster leaves out, such as most of a molecule's binding by dispersion, stays the hybrid's. As a test of the cut, the change from r²SCAN+rVV10 to HSE06-D3(BJ) in the barrier differs by 0.02 eV between cluster and slab, or 1% of that value. In six steps of deposition, ωB97M-V's values on a cluster lay a mean 0.07 eV (6%) from its values on the whole slab in our DFT code, mostly binding more, and 0.19 eV (25%) for one adsorption.", "zero_point_terms": "They are harmonic, from the vibrations of 8 atoms at and around the reacting bonds, with all the others held. DFT's are from central differences of 0.03 Å, which soften the turning of an X–H, so that a free H₂'s or HF's reads up to about 200i cm⁻¹. "}, "known_errors": ["Where 17 saddles from the same search were set against experiments, mostly for small molecules on silicon and metals, r²SCAN+rVV10's energy from the gas was off by 0.38 eV on average (70% of their mean size), and too low in 16. Against seven measured activation energies of eliminations from silanes, halodisilanes and germanes in the gas, r²SCAN+rVV10 with zero-point terms was off by 0.18 eV on average (8%), and missed our mark on the changes between like reactions (0.28 eV off, or about 100% of their mean size). On those molecules ωB97M-V (7%) and CCSD(T) (5%) met our marks. The highest step of one atom's removal didn't predict the measured activation energies of eight whole etches of Si and SiO₂, and missed our mark. Three of those, all by halogens or their atoms, had a stage for which no path to a stable product was found, and the other five were off by 0.8 eV on average (about 80%). These checks, and any counts of repeated searches, are from calculations in our DFT code, another code. The quickest 26 of 28 steps that were searched afresh in both codes had the same sort of outcome, though in one a search found only a part of the path. Their r²SCAN+rVV10 barriers and other energies differed by a mean 0.018 eV (under 2%), and by at most 0.05 eV but for two reaction energies (0.13 and 0.28 eV), whose searches probably found different products. The other 2 weren't compared.", "In a random 44 steps with a whole barrier, a harder search from another seed moved that by a mean 0.04 eV (3%), and lowered no highest saddle by over 0.05 eV, but in two it found only a barrier 0.3 or 0.5 eV (5 or 48%) higher. Of eight with a partial or stray path, it lowered one by 1.05 eV (75% of those barriers' mean). Of 11 with no barrier, it gave a saddle in one. ", "Energies are electronic ones, extrapolated to no smearing, with no zero-point, thermal or entropy terms and no spin–orbit coupling. They hold for this slab and coverage, and the slab's size wasn't varied for this case."], "reacting_bonds": {"mechanism_searched": "The reacting Ge atom gains OH, and the H atom from which it parts gains H.", "site_and_mechanism": "directly", "bonds_to_form": ["Ge46–O73", "H64–H74"], "bonds_to_break": ["O73–H74", "Ge46–H64"]}, "outcome": "One saddle was found on the path.", "values": [{"quantity": "barrier", "definition": "The energy of the saddle less that of the path's start.", "eV": {"r²SCAN+rVV10": 1.72, "CCSD(T) on a cluster": 2.09, "HSE06-D3(BJ)": 1.85, "rev-vdW-DF2": 1.61, "RPBE": 1.83, "ωB97M-V on a cluster": 1.96}, "agreement": "The slab's 3 methods with dispersion span 0.24 eV, or 14% of r²SCAN+rVV10's value.", "zero_point_term_to_add_eV": {"r²SCAN+rVV10": -0.1}}, {"quantity": "saddle's energy from the gas", "definition": "The energy of the saddle less that of the reactants apart. It's negative where the saddle lies below the gas's level.", "eV": {"r²SCAN+rVV10": 1.59, "CCSD(T) on a cluster": 1.99, "HSE06-D3(BJ)": 1.72, "rev-vdW-DF2": 1.48, "RPBE": 1.88, "ωB97M-V on a cluster": 1.85}, "agreement": "The slab's 3 methods with dispersion agree on the sign, and span 0.24 eV, or 15% of r²SCAN+rVV10's value. RPBE, without dispersion, has the same sign as r²SCAN+rVV10.", "zero_point_term_to_add_eV": {"r²SCAN+rVV10": -0.07}}, {"quantity": "reverse barrier", "definition": "The energy of the saddle less that of the path's end.", "eV": {"r²SCAN+rVV10": 1.66, "CCSD(T) on a cluster": 1.98, "HSE06-D3(BJ)": 1.68, "rev-vdW-DF2": 1.6, "RPBE": 1.77, "ωB97M-V on a cluster": 1.85}, "agreement": "The slab's 3 methods with dispersion span 0.08 eV, or 5% of r²SCAN+rVV10's value.", "zero_point_term_to_add_eV": {"r²SCAN+rVV10": 0.03}}, {"quantity": "largest rise", "definition": "Each method's own largest rise from one state to a later one, between the reactants and the products, among the states that it calculated. In r²SCAN+rVV10 it's from the path's start to the saddle.", "eV": {"r²SCAN+rVV10": 1.72, "CCSD(T) on a cluster": 2.09, "HSE06-D3(BJ)": 1.85, "rev-vdW-DF2": 1.61, "RPBE": 1.88, "ωB97M-V on a cluster": 1.96}, "agreement": "The slab's 3 methods with dispersion span 0.24 eV, or 14% of r²SCAN+rVV10's value.", "zero_point_term_to_add_eV": {"r²SCAN+rVV10": -0.1}}, {"quantity": "adsorption energy", "definition": "The energy of the path's start less that of the reactants apart. It's negative where the gas binds, before it reacts. Only places near the reacting sites were searched.", "eV": {"r²SCAN+rVV10": -0.13, "CCSD(T) on a cluster": -0.1, "HSE06-D3(BJ)": -0.13, "rev-vdW-DF2": -0.13, "RPBE": 0.04, "ωB97M-V on a cluster": -0.11}, "agreement": "The slab's 3 methods with dispersion agree on the sign, and span 0.00 eV, or 0% of r²SCAN+rVV10's value. RPBE, without dispersion, has the opposite sign to r²SCAN+rVV10.", "zero_point_term_to_add_eV": {"r²SCAN+rVV10": 0.02}}, {"quantity": "reaction energy", "definition": "The energy of the products apart less that of the reactants apart. It's negative where the step releases energy. The surface after was relaxed from this path's end, and may not be in its lowest form.", "eV": {"r²SCAN+rVV10": -0.03, "CCSD(T) on a cluster": 0.07, "HSE06-D3(BJ)": 0.11, "rev-vdW-DF2": -0.07, "RPBE": 0.1, "ωB97M-V on a cluster": 0.06}, "agreement": "The slab's 3 methods with dispersion disagree on the sign, and span 0.18 eV. CCSD(T) on a cluster has the opposite sign to r²SCAN+rVV10. ωB97M-V on a cluster has the opposite sign to r²SCAN+rVV10.", "zero_point_term_to_add_eV": {"r²SCAN+rVV10": -0.15}}, {"quantity": "reaction energy before anything leaves", "definition": "The energy of the path's end less that of the reactants apart.", "eV": {"r²SCAN+rVV10": -0.07, "CCSD(T) on a cluster": 0.0, "HSE06-D3(BJ)": 0.04, "rev-vdW-DF2": -0.12, "RPBE": 0.11, "ωB97M-V on a cluster": 0.0}, "agreement": "The slab's 3 methods with dispersion disagree on the sign, and span 0.16 eV. RPBE, without dispersion, has the opposite sign to r²SCAN+rVV10.", "zero_point_term_to_add_eV": {"r²SCAN+rVV10": -0.1}}, {"quantity": "desorption energy of what leaves", "definition": "The energy of the products apart less that of the path's end. It includes the surface's relaxation afterwards, and no barrier to it was searched for.", "eV": {"r²SCAN+rVV10": 0.04, "CCSD(T) on a cluster": 0.06, "HSE06-D3(BJ)": 0.07, "rev-vdW-DF2": 0.05, "RPBE": -0.01, "ωB97M-V on a cluster": 0.06}, "agreement": "The slab's 3 methods with dispersion agree on the sign, and span 0.03 eV.", "zero_point_term_to_add_eV": {"r²SCAN+rVV10": -0.05}}], "rate_constants": {"about": "log₁₀ of rates in s⁻¹ over one saddle at one site, by harmonic transition-state theory. Each takes its method's energies, and r²SCAN+rVV10's quantum vibrations of the atoms that the zero-point terms cover, with those under 50 cm⁻¹ raised to that. The spread is that of the methods with dispersion. It isn't the whole error, since tunnelling, other paths, anharmonic motion and the other atoms' entropy are left out. None is given where a barrier is too low for the theory, or from a molecule that the method binds by under 3kT. They haven't been checked against measurements, and aren't rates of growth or etching.", "tables": [{"of": "From the gas over the saddle. It's for a free site and an ideal gas at 1 Torr, and holds while adsorbed molecules mostly desorb again. None is given where they would mostly fill the site.", "rates": [{"celsius": 25, "log10_per_second": {"r²SCAN+rVV10": -22.8, "CCSD(T) on a cluster": -29.5, "HSE06-D3(BJ)": -25.0, "rev-vdW-DF2": -21.0, "RPBE": -27.6, "ωB97M-V on a cluster": -27.1}, "spread_in_decades": 8.5}, {"celsius": 250, "log10_per_second": {"r²SCAN+rVV10": -11.8, "CCSD(T) on a cluster": -15.6, "HSE06-D3(BJ)": -13.1, "rev-vdW-DF2": -10.8, "RPBE": -14.6, "ωB97M-V on a cluster": -14.3}, "spread_in_decades": 4.8}, {"celsius": 600, "log10_per_second": {"r²SCAN+rVV10": -5.8, "CCSD(T) on a cluster": -8.1, "HSE06-D3(BJ)": -6.6, "rev-vdW-DF2": -5.2, "RPBE": -7.5, "ωB97M-V on a cluster": -7.3}, "spread_in_decades": 2.9}]}, {"of": "From the path's start over the saddle. The molecule can desorb instead, so this doesn't rank gases by how readily they react.", "rates": [{"celsius": 25, "log10_per_second": {"r²SCAN+rVV10": -16.6, "CCSD(T) on a cluster": -22.9, "HSE06-D3(BJ)": -18.8, "rev-vdW-DF2": -14.8, "RPBE": null, "ωB97M-V on a cluster": -20.6}, "spread_in_decades": 8.1}]}]}, "notes": ["A separate search over sites and conformers found no product of this equation alone that lies more than 0.05 eV below this path's."], "states": {"about": "All of these are r²SCAN+rVV10's, unless a key names another method. An atom's number is its place in the cell, and a bonded neighbour is any atom within about 1.3 times the sum of the covalent radii, which at a saddle can be a mere contact. Energies count from the surface before the step, with any arriving gas far away. An imaginary wavenumber is from DFT's curvature along a direction that the optimiser's model gave, so its size is roughly a lower limit. Stiff vibrations are the harmonic ones above 1300 cm⁻¹, of the atoms around the reacting bonds alone. A slab's gap and edges are those of the whole thin slab at its k-points, surface states and underside included, so they aren't the material's own. Those points omit Γ, so they can overstate even the slab's gap, and serve only to compare states. Where a molecule has no bound empty level, its LUMO is a state of its box. The dipole is the whole cell's, and is positive where its positive end is on top. Bader's charges are left out where their basins were doubtful, and on a slab with covalent bonds between like atoms, where their signs can mislead. Hirshfeld's are on another scale, and are usually several times smaller. ", "in_order": [{"state": "the surface before the step", "is": "a minimum", "lengths_Å": {"Ge46–H64": 1.54}, "stiff_vibrations_per_cm": [2041], "bonded_neighbours_Å": {"Ge46": "H64 1.54, Ge40 2.44, Ge39 2.44, Ge37 2.44", "H64": "Ge46 1.54"}, "hirshfeld_charges_e": {"Ge46": 0.05, "H64": -0.06}, "gap_eV": {"r²SCAN+rVV10": 1.49, "HSE06-D3(BJ)": 1.82}, "band_edges_from_the_vacuum_eV": {"r²SCAN+rVV10": {"highest_filled": -4.69, "lowest_empty": -3.21}, "HSE06-D3(BJ)": {"highest_filled": -4.88, "lowest_empty": -3.06}}, "dipole_e_Å": 0.0}, {"state": "the arriving gas", "is": "a molecule of H₂O", "lengths_Å": {"O73–H74": 0.96}, "stiff_vibrations_per_cm": [1629, 3778, 3882], "bonded_neighbours_Å": {"O73": "H74 0.96, H75 0.96", "H74": "O73 0.96"}, "hirshfeld_charges_e": {"O73": -0.31, "H74": 0.15}, "homo_lumo_gap_eV": {"r²SCAN+rVV10": 7.19, "HSE06-D3(BJ)": 7.95}}, {"state": "the path's start", "is": "a minimum", "energy_eV": -0.13, "lengths_Å": {"Ge46–O73": 3.91, "H64–H74": 1.94, "O73–H74": 0.96, "Ge46–H64": 1.55}, "stiff_vibrations_per_cm": [1627, 1992, 3727, 3845], "bonded_neighbours_Å": {"Ge46": "H64 1.55, Ge40 2.44, Ge39 2.44, Ge37 2.44", "H64": "Ge46 1.55", "O73": "H75 0.96, H74 0.96", "H74": "O73 0.96"}, "hirshfeld_charges_e": {"Ge46": 0.06, "H64": -0.06, "O73": -0.29, "H74": 0.12}, "gap_eV": {"r²SCAN+rVV10": 1.48, "HSE06-D3(BJ)": 1.82}, "dipole_e_Å": -0.1}, {"state": "the saddle", "is": "a saddle", "energy_eV": 1.59, "lengths_Å": {"Ge46–O73": 2.07, "H64–H74": 1.06, "O73–H74": 1.18, "Ge46–H64": 1.96}, "angles_deg": {"H74–O73–Ge46": 72, "H64–Ge46–O73": 64, "O73–H74–H64": 144, "Ge46–H64–H74": 79}, "imaginary_wavenumber_per_cm": 1279, "stiff_vibrations_per_cm": [1338, 1539, 1726, 3713], "bonded_neighbours_Å": {"Ge46": "H64 1.96, O73 2.07, Ge40 2.44, Ge39 2.44, Ge37 2.49", "H64": "Ge46 1.96", "O73": "H75 0.97, H74 1.18, Ge46 2.07", "H74": "O73 1.18"}, "hirshfeld_charges_e": {"Ge46": 0.15, "H64": -0.11, "O73": -0.23, "H74": 0.05}, "gap_eV": {"r²SCAN+rVV10": 1.49, "HSE06-D3(BJ)": 1.82}, "dipole_e_Å": 0.01}, {"state": "the path's end", "is": "a minimum", "energy_eV": -0.07, "lengths_Å": {"Ge46–O73": 1.81, "H64–H74": 0.75, "O73–H74": 2.58, "Ge46–H64": 4.71}, "stiff_vibrations_per_cm": [3784, 4327], "bonded_neighbours_Å": {"Ge46": "O73 1.81, Ge39 2.43, Ge40 2.44, Ge37 2.45", "H64": "H74 0.75", "O73": "H75 0.96, Ge46 1.81", "H74": "H64 0.75"}, "hirshfeld_charges_e": {"Ge46": 0.16, "H64": -0.01, "O73": -0.3, "H74": -0.01}, "gap_eV": {"r²SCAN+rVV10": 1.48, "HSE06-D3(BJ)": 1.82}, "dipole_e_Å": -0.07}, {"state": "the surface after the step", "is": "a minimum", "lengths_Å": {"Ge46–O73": 1.81}, "stiff_vibrations_per_cm": [3790], "bonded_neighbours_Å": {"Ge46": "O73 1.81, Ge39 2.43, Ge40 2.44, Ge37 2.45", "O73": "H75 0.96, Ge46 1.81"}, "hirshfeld_charges_e": {"Ge46": 0.16, "O73": -0.32}, "gap_eV": {"r²SCAN+rVV10": 1.49, "HSE06-D3(BJ)": 1.82}, "band_edges_from_the_vacuum_eV": {"r²SCAN+rVV10": {"highest_filled": -4.75, "lowest_empty": -3.27}, "HSE06-D3(BJ)": {"highest_filled": -4.94, "lowest_empty": -3.12}}, "dipole_e_Å": -0.05}, {"state": "the leaving gas", "is": "a molecule of H₂", "lengths_Å": {"H64–H74": 0.74}, "stiff_vibrations_per_cm": [4377], "bonded_neighbours_Å": {"H64": "H74 0.74", "H74": "H64 0.74"}, "hirshfeld_charges_e": {"H64": 0.0, "H74": 0.0}, "homo_lumo_gap_eV": {"r²SCAN+rVV10": 10.86, "HSE06-D3(BJ)": 11.46}}]}, "structures": {"about": "Positions in Å of the reacting groups and the atoms that hold them, with the vacuum along +z. The minima and saddles are r²SCAN+rVV10's. The slab is periodic in its plane, so two bonded atoms may be printed a cell apart.", "the path's start": "Ge37 1.99 8.08 14.10; Ge39 4.01 4.61 14.05; Ge40 6.01 8.08 14.05; Ge46 4.02 6.92 14.83; H64 4.08 6.89 16.38; O73 1.92 7.96 17.96; H74 2.72 7.63 17.55; H75 2.11 8.89 18.13", "the saddle": "Ge37 2.04 8.05 14.06; Ge39 4.00 4.58 14.07; Ge40 6.05 8.10 14.06; Ge46 4.09 6.89 14.87; H64 5.25 6.24 16.31; O73 3.41 7.22 16.79; H74 4.48 6.72 16.87; H75 3.40 8.16 17.04", "the path's end": "Ge37 2.00 8.10 14.05; Ge39 4.01 4.61 14.06; Ge40 6.02 8.10 14.06; Ge46 4.01 6.92 14.80; H64 6.24 5.55 18.72; O73 4.01 6.79 16.61; H74 5.72 5.74 18.22; H75 4.00 7.65 17.03"}, "run_times": ["search for the step's paths with the learned potential PET-MAD and D3(BJ) (75 atoms): 590 s on 16 vCPUs (AMD EPYC).", "starts for a second search with the learned potential PET-MAD and D3(BJ) (75 atoms): 253 s on 8 vCPUs (AMD EPYC).", "searches for saddles and their ends with a learned potential, and not DFT (75 atoms): 35 s on one shared H100.", "single points on a second search's paths with the learned potential PET-MAD and D3(BJ) (75 atoms): 36 s on 4 vCPUs (Intel Xeon).", "search for the lowest product with the learned potential PET-MAD and D3(BJ) (75 atoms): 137 s on 16 vCPUs (AMD EPYC).", "first guesses at the step's saddles with the learned potential PET-MAD and D3(BJ) (75 atoms): 156 s on 16 vCPUs (Intel Xeon).", "relaxations with a learned potential, and not DFT (73 atoms): 20 s on one shared H100.", "checks of the proposed structures with the learned potential PET-MAD and D3(BJ) (75 atoms): 19 s on 8 vCPUs (Intel Xeon).", "single points of a molecule or a capped cluster in HSE06-D3(BJ), ωB97M-V, r²SCAN+rVV10, in a triple-zeta basis, in PySCF, 7 runs (2 to 17 atoms): 5 to 183 s each on 8 vCPUs (AMD EPYC).", "CCSD(T) of a molecule or a capped cluster in a triple-zeta basis, with MP2 in a quadruple-zeta one, in PySCF, 5 runs (14 to 17 atoms): 381 to 958 s each on 16 vCPUs (AMD EPYC).", "CCSD(T) of a molecule or a capped cluster in a triple-zeta basis, with MP2 in a quadruple-zeta one, in PySCF, 2 runs (2 to 3 atoms): 4 to 6 s each on 8 vCPUs (AMD EPYC)."]}